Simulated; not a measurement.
{"formula": "YHfFe4", "space_group": "F-43m", "property": "magnetic moments under pressure", "method": {"name": "r²SCAN, from cells of slightly less and more volume with the shape and atoms relaxed, at 0 K", "program": "dft", "known_error": "In our tests of r²SCAN on three strongly magnetic metals, the net moment's fall with pressure was within 12% of the measured one in two of them, but three times too small in YFe₂, and in 29 crystals whose d ln m/d ln V was 1 or more, another meta-GGA found no magnetic order in half, and typically differed by a factor of two in the rest."}, "notes": ["The values leave out spin–orbit coupling.", "The remaining notes are on the crystal's structure and ground state.", "r²SCAN puts the magnetic metals Cr, Fe and Co too low in energy beside many of their compounds, so one that has been made can seem unstable, most of all where that element is among its competing phases.", "r²SCAN can give a metal moments that are too large, or that the real one lacks, and can choose the wrong order."], "values": {"log_moment_slope_with_log_volume": 0.96, "hydrostatic_bulk_modulus_GPa": 126}, "structure": {"cell": {"a": 7.191}, "sites": [["Y", "4a", 0, 0, 0], ["Hf", "4c", 0.25, 0.25, 0.25], ["Fe", "16e", 0.6247, 0.6247, 0.6247]], "relaxed_in": "r²SCAN", "starting_structure": "a calculated one from the Alexandria database"}, "ground_state": {"method": "r²SCAN", "program": "dft", "energy_above_hull_meV_per_atom": 55, "magnetic_order": "ferrimagnetic"}, "notes_on_the_results": {"notes": ["With 2% less and more volume (steps of 0.02 in ln V), and the shape and atoms relaxed, in the same magnetic order, the pressure changes by +2.60 and −2.43 GPa, which is a bulk modulus of 126 GPa.", "The integral of the spin density's size, which is 2.21 μB per atom, changes by −1.96% when squeezed and by +1.89% when stretched, so d ln m/d ln V is 0.96. The net moment changes by −0.050 and +0.041 μB per formula unit."]}, "run_times": {"this_property": ["r²SCAN relaxation in a fixed cell, 3 runs (6 atoms, 1,024 k-points, spin-polarised): from 7 s (1 step) to 16 s (3 steps) on 16 vCPUs (AMD EPYC), summing to 34 s."]}}